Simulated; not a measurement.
{"formula": "Ba2PtInO6", "space_group": "R-3m", "property": "plasma frequency and Fermi velocity", "method": {"name": "r²SCAN", "program": "The DFT code and BoltzTraP2 26.3.1", "known_error": "In our tests on 28 metals, its plasma frequencies missed the measured ones by 13% in the median and were mostly too high, most of all in the magnets Fe and FeSn, at 1.7 and 2.6 times the measured."}, "notes": ["BoltzTraP2 interpolated the bands from 213 irreducible k-points. The sums over the Fermi surface are at 300 K, without spin–orbit coupling. The plasma frequency is Drude's, unscreened. All electrons are taken to have one mean free path λ, which isn't calculated. Correlations that make electrons heavier are left out.", "These are the figures of the magnetic order that is given, and can change much with that order.", "The remaining notes are on the crystal's structure and ground state.", "Without a U, r²SCAN can turn an insulating oxide or halide with moments into a metal.", "The magnetic orders were compared without spin–orbit coupling, which is strong on Pt, and can change which is lowest.", "r²SCAN can give a metal moments that are too large, or that the real one lacks, and can choose the wrong order."], "caution": "The crystal's structure or ground state is in some doubt; see the notes after the results.", "structure": {"cell": {"a": 5.875, "c": 29.692}, "sites": [["Ba", "6c", 0, 0, 0.1313], ["Ba", "6c", 0, 0, 0.2854], ["Pt", "3a", 0, 0, 0], ["Pt", "3b", 0, 0, 0.5], ["In", "6c", 0, 0, 0.4074], ["O", "18h", 0.156, 0.844, 0.4587], ["O", "18h", 0.1573, 0.8427, 0.0384]], "relaxed_in": "r²SCAN", "starting_structure": "a calculated one from the Alexandria database"}, "values": {"plasma_frequency_eV": 0.82, "rms_fermi_velocity_1e5_m_per_s": 0.88, "resistivity_times_mean_free_path_1e-16_ohm_m2": 69.7, "lowest_plasma_frequency_eV": 0.69, "highest_plasma_frequency_eV": 0.87, "resistivity_times_mean_free_path_along_best_axis_1e-16_ohm_m2": 61.5, "resistivity_times_mean_free_path_along_worst_axis_1e-16_ohm_m2": 94.9, "spin_polarisation_of_current_percent": -100}, "ground_state": {"method": "r²SCAN", "program": "dft", "energy_above_hull_meV_per_atom": 35, "magnetic_order": "ferromagnetic"}, "notes_on_the_results": {"notes": ["The plasma frequency is 0.87 eV in the ab plane and 0.69 along c, with a root mean square of 0.82.", "The resistivity times λ is 61.5 × 10⁻¹⁶ Ω m² in the ab plane and 94.9 along c, with a harmonic mean of 69.7.", "The mean plasma frequency is 0.01 eV for the majority spin and 0.82 eV for the minority spin, which add in squares. In these sums the two spins have 0.00 and 0.49 states per eV and atom. With one relaxation time, the current's spin polarisation is 100%, in favour of the minority spin.", "The remaining notes are on the crystal's structure and ground state.", "The Pt ions lie on a symmetry axis and, by a rough count from the net moment, may have their d level partly filled. Uniform strains that split it led to no clearly lower state, but no run started from a Jahn–Teller distortion that alternates from ion to ion. So r²SCAN could have missed a gap that needs such a distortion, or an order of the orbitals or charges.", "Spin–orbit coupling takes the ground state's density of states at the Fermi level from 0.48 to 0.33 per eV per atom.", "Spin–orbit coupling takes the ground state's largest spin moment from 0.39 to 0.26 μB."]}, "run_times": {"this_property": ["r²SCAN single point with band energies, 5 runs (20 atoms, 338 k-points, spin-polarised): from 23 s (bands at 35 k-points) to 63 s (bands at 320 k-points) on 16 vCPUs (AMD EPYC), summing to 3.9 min.", "BoltzTraP2, band interpolation and Boltzmann transport, 3 runs (20 atoms, 9 bands): from 3 s (35 irreducible k-points) to 3 s (213 irreducible k-points) on 4 vCPUs (Intel Xeon), summing to 9 s.", "Together these used 63 vCPU-minutes."]}}